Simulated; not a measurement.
{"formula": "CsHSO4", "space_group": "P2_1/c", "property": "relaxed structure and formation energy", "method": {"name": "r²SCAN", "program": "dft", "known_error": "On oxides and halides in our tests, it missed measured formation enthalpies by 0.07 eV per atom and volumes by 1% on average. Its competing phases and elements may have used one too. Put on one zero, their energies agreed within 0.13 meV per atom in nine of ten, but about one magnetic run in fifty ended in another state."}, "notes": ["A learned potential took the relaxation's first steps, and DFT finished it. No distortion of lower symmetry was looked for, except any that an order of spins or orbitals brings, so the crystal may be unstable against one.", "The hull is built from a list of measured and predicted phases of these elements, in the same method. Most of those were relaxed by a learned potential and then loosely by DFT, which in a few left the potential's cell as it was.", "A label such as O1 counts that element's sites, in the structure's order.", "The formation energy is relative to bcc Cs, H₂ molecules, orthorhombic S₈ and O₂ molecules.", "The gap in r²SCAN is typically 20 to 30% too narrow, by our tests."], "values": {"formation_energy_eV_per_atom": -1.674, "energy_above_hull_meV_per_atom": 0, "cohesive_energy_eV_per_atom": 4.15, "band_gap_eV": 6.28, "gap_is_direct": true, "least_direct_gap_eV": 6.28, "density_g_per_cm3": 3.32, "volume_Å3_per_atom": 16.44, "magnetic_order": "none", "dimensions_of_bonding": 3, "is_polar": false, "nearest_neighbours_Å": {"H–O": 1.01, "S–O": 1.45, "Cs–O": 3.11}, "neighbours": {"Cs": "11 O at 3.11 to 3.72 Å [1 more O at 3.93 Å]", "H": "1 O at 1.01 Å, facing 1 O at 1.61 Å (O–H···O 169°)", "S": "4 O (2 at 1.45, 1 at 1.47 and 1 at 1.59 Å)", "O1 and O2": "1 S at 1.45 Å and 3 Cs at 3.11 to 3.30 Å", "O3": "1 S at 1.47 Å and 2 Cs at 3.22 and 3.35 Å", "O4": "1 H at 1.01 Å, 1 S at 1.59 Å and 3 Cs (1 at 3.25, 1 at 3.66 and 1 at 3.72 Å)"}, "shortest_distances_of_other_pairs_Å": {"Cs–S": 3.82}, "lowest_mixture_of_other_formulas": [{"formula": "Cs3(HSO4)(SO4)", "space_group": "Cm", "share_of_atoms": 0.5, "formation_energy_eV_per_atom": -1.859, "structure_is_by_analogy": true}, {"formula": "Cs(H2SO4)(HSO4)", "space_group": "P2_1/c", "share_of_atoms": 0.5, "formation_energy_eV_per_atom": -1.453, "structure_is_from": "the Materials Project"}], "energy_above_that_mixture_meV_per_atom": -18}, "measured": ["Measured at an unlisted temperature: a = 7.781 Å, b = 8.147 Å, c = 7.722 Å and β = 110.78° (Chisholm and Haile, Materials Research Bulletin 35, 999, 2000; COD 1525774). The relaxed volume is 0.6% larger. In the measured cell, the relaxed fractional coordinates put every atom within 0.10 Å of its measured place.", "Measured: density 3.352 g/cm³ (289 K).", "Measured: formation enthalpy -1158.1 kJ/mol (298 K).", "Measured: formation enthalpy -274 kcal/mol (298 K).", "Measured: formation enthalpy -1145 kJ/mol (298 K).", "Measured: volume 16.35 Å³/atom (diffraction).", "Measured: volume 16.31 Å³/atom (diffraction)."], "structure": {"cell": {"a": 7.783, "b": 8.172, "c": 7.732, "beta": 110.61}, "sites": [["Cs", "4e", 0.2147, 0.1292, 0.2088], ["H", "4e", 0.3701, 0.7049, 0.9529], ["S", "4e", 0.2479, 0.6316, 0.2216], ["O", "4e", 0.1025, 0.7507, 0.142], ["O", "4e", 0.1951, 0.0014, 0.8167], ["O", "4e", 0.3323, 0.5729, 0.0901], ["O", "4e", 0.4134, 0.727, 0.368]], "relaxed_in": "r²SCAN", "before_relaxation": {"source": "a measured one from the Crystallography Open Database", "space_group": "P2_1/c", "cell": {"a": 7.781, "b": 8.147, "c": 7.722, "beta": 110.78}, "sites": [["Cs", "4e", 0.2155, 0.1291, 0.206], ["H", "4e", 0.375, 0.705, 0.943], ["S", "4e", 0.2479, 0.6273, 0.22], ["O", "4e", 0.1053, 0.7464, 0.1406], ["O", "4e", 0.1938, 0.004, 0.8133], ["O", "4e", 0.3353, 0.57, 0.0921], ["O", "4e", 0.411, 0.7207, 0.3688]]}}, "notes_on_the_results": {"notes": ["No moments survive from a start with parallel spins.", "The band gap is direct, at Γ."]}, "run_times": {"relaxation_and_ground_state": ["r²SCAN single point, 2 runs (28 atoms): 12 s (3×3×3 k-mesh, spin-polarised) and 12 s (90 k-points) on 16 vCPUs (AMD EPYC).", "r²SCAN relaxation (28 atoms, 3×3×3 k-mesh, 7 steps): 13 s on 16 vCPUs (AMD EPYC).", "r²SCAN single point with band energies (28 atoms, 3×3×3 k-mesh, bands at 71 k-points): 14 s on 16 vCPUs (AMD EPYC).", "r²SCAN single point with band energies (28 atoms, 3×3×3 k-mesh, bands at 6 k-points): 14 s on 4 vCPUs (AMD EPYC).", "Together these used 15 vCPU-minutes."]}}